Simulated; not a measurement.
{"subject": "A step of wet etching: the Si–O bond of Si(OSiH₃)₃–OH, attacked in water by HCl, with 3 further water molecules", "context": "The cluster is a free molecule that stands for one site of SiO₂, with no lattice to hold it. The etchant is met in hydrochloric acid and the SC-2 clean. Clusters and etchants are crossed systematically, so this needn't be a workable etch, and one step's rate isn't a film's etch rate.", "cluster_smiles": "[SiH3]O[Si:1](O[SiH3])(O[SiH3])[OH:2]", "etchant_smiles": "[ClH:3]", "numbered_atoms": "1 is the centre, 2 leaves it, and 3 or an atom like it attacks. Protons on N, O, S and halogens are free to move, so the names are of the starting forms.", "total_charge": 0, "method": {"search": "A learned potential (OrbMol-v2), with a correction for the solvent that we fitted to DFT, searched at random for the complexes, intermediates and saddles, with protons passing directly or by way of the other molecules. It kept only paths on which the named etchant breaks the named bond, though a water may bind the centre too, and which leave the cluster's other bonds whole. So an attack by another of the molecules, on another bond or on a capping group may be faster. Most of that search ran on a quicker network that we taught to copy the potential, which then refined the lowest. All structures are closed shells, so no path by way of radicals, or of the solid's own electrons and holes, was searched.", "structures_and_vibrations": "B3LYP-D4 in PySCF, in a C-PCM continuum of water with SMD's radii (but at least 2 Å for metals), then converged the lowest candidates, followed each saddle downhill to both its ends by relaxations in short steps, and gave the vibrations, by differences of its forces. Its basis is def2-SVP on H to F, and def2-TZVP on heavier atoms without the main groups' f functions, with diffuse functions on N, chalcogens and halogens. Every structure, vibration and energy here is from DFT or beyond. ", "energies": "Final energies are single points by PySCF, in the def2-TZVPD basis with density fitting, in SMD's continuum of water at 25 °C, with SMD18's radii for Br and I and at least 2 Å for each metal. Elements past Kr have def2's scalar-relativistic core potentials, and there is no other relativity, no spin–orbit coupling and no counterpoise correction. The second continuum is C-PCM, with 1.2 times the van der Waals radii (1.32 Å for H, and at least 2.4 Å for metals) and no surface tensions. The values in a vacuum are on the same structures. There most ions with two or more negative charges don't bind their last electrons, which only the basis holds in. CCSD(T) is a composite estimate of its basis limit in a vacuum, with ωB97M-V's solvation energy added: Hartree–Fock in quadruple zeta, MP2's correlation extrapolated from triple and quadruple zeta (both by PySCF), and Psi4's DLPNO-CCSD(T) less its local MP2 in triple zeta, with its normal cut-offs, but for a tight one on pairs and looser ones on triples. The bases are jun-cc-pV(n+d)Z for H, B to F and Al to Cl, cc-pwCVnZ for the d block, and aug-cc-pwCVnZ less its highest diffuse shell for the heavier p block, with core potentials from Cu on. The d block's outer cores and the heavier p block's d shells are correlated, and other cores are frozen. On 14 small reactions of ours, the local approximation was 0.014 eV (0.6% of their mean size) from canonical CCSD(T) on average, and at most 0.04 eV (3%), and bound every complex a little too weakly.", "charges_and_bond_orders": "Charges, Wiberg's bond orders (both in intrinsic atomic orbitals) and frontier levels are ωB97M-V's in SMD. Atoms are numbered by their lines in that point's own structure, and angles are in degrees.", "free_energies": "A free energy adds to each method's energy the zero-point and thermal terms of a rigid rotor and harmonic oscillator, with Grimme's free-rotor entropy for soft modes, at 1 mol/L. Each state is the lowest arrangement that was found for it, with no symmetry number or entropy of conformers, so values are for one bond. Changes of conformer and of hydrogen bonds, the moves of protons away from an intermediate's centre or within the reactants' and products' complexes, and a metal's uptake of water are all taken to be fast.", "barriers_and_rates": "The barrier is the largest rise in free energy along the path, from the separate reactants, their complex, or any intermediate that is reached before that rise's top. B3LYP-D4, with estimated thermal terms, judges which minima off the path are so reached. But where such a minimum seemed deep enough to raise the barrier, and its way in lay within about 30 kJ/mol of that top, ωB97M-V at 25 °C settles it for all methods. Every method's barrier is along the path that is lowest by ωB97M-V, which needn't be its own lowest. Rates are Eyring's, with no tunnelling or recrossing. The continuum is that of pure water at 25 °C at every temperature, which is a rough stand-in for a hot or concentrated bath, and its own entropy is counted in the energy. Bringing molecules together costs a gas's entropy here, so a barrier from the separate reactants probably grows too fast with temperature, by roughly 15 kJ/mol in 100 K, and these rates give no reliable activation energy."}, "known_errors": "These calculations missed their check against measurements, in every method. On 31 measured rates of molecules in water, ωB97M-V's barriers are 13 kJ/mol (17%) off on average, which is over a hundredfold in rate. It orders 49 of 53 clearly different pairs of molecules' rates rightly, but its differences are about as far off as the measured ones are large. Against 19 etch rates of Si, Ge and their compounds, each taken as one site's barrier, it's 27 kJ/mol (30%) off, and orders only 16 of 21 clear pairs rightly, so it doesn't predict selectivities. Its 22 activation energies are 30 kJ/mol (51%) too low on average. No molecule tested an oxidation, fluoride's attack on Si, or any bond of Si or Ge but Si–O, and nothing tested HfO₂, ZrO₂, a low-k film or any III–V compound but AlN. For Si–O bonds, ωB97M-V's barriers are 13 kJ/mol (19%) too high on average for four methylsiloxanes with H₃O⁺ and OH⁻, but 30 (30%) too low against six etch rates of silica. In our own tests, three new searches in place of the one, with an earlier and less thorough way of following them up, moved 102 barriers by 4 kJ/mol (6%) on average, 13 of them by over 10, and by at most 26. Converging and vibrating the structures again in a triple-zeta basis on every atom moved 21 smaller cases' barriers by 1.2 kJ/mol (1.4%) on average, and by at most 4. The forces leave out the grid's response. Adding it, on a finer grid, moved 34 structures' free energies by 0.3 kJ/mol on average (0.4% of a typical barrier), and by at most 3.", "separate_reactants": {"about": "The zero of every level is the cluster alone at 1 mol/L, and the etchant together with its waters at 1 mol/L, each in the continuum. That leaves out the coming together of Cl⁻ and H₃O⁺ from a dilute bath, whose free energy is +22 kJ/mol by ωB97M-V at 1 mol/L, from three waters round each.", "cluster": {"centre": "Si2", "centre's_charge": 1.96, "centre's_neighbours": [{"atoms": "Si2–O1", "group": "OH, which leaves", "length_ang": 1.63, "bond_order": 0.76, "charge": -0.91, "hydrogen_bonds_accepted": 0}, {"atoms": "Si2–O3", "group": "O(Si)", "length_ang": 1.622, "bond_order": 0.72, "charge": -1.02, "hydrogen_bonds_accepted": 0, "angle_from_the_leaving_atom": 111}, {"atoms": "Si2–O5", "group": "O(Si)", "length_ang": 1.616, "bond_order": 0.73, "charge": -1.02, "hydrogen_bonds_accepted": 0, "angle_from_the_leaving_atom": 106}, {"atoms": "Si2–O7", "group": "O(Si)", "length_ang": 1.622, "bond_order": 0.72, "charge": -1.02, "hydrogen_bonds_accepted": 0, "angle_from_the_leaving_atom": 111}], "highest_filled_eV": -11.045, "lowest_empty_eV": 0.694}, "etchant_with_its_waters": {"molecules": "Cl⁻ + H₃O⁺ + 2 H₂O", "highest_filled_eV": -9.665}}, "mechanism": "direct: no adduct of the new group was found to lie on the path", "lowest_path_found": [{"point": "the reactants' complex", "molecules": "Si₄H₁₀O₄ + Cl⁻ + H₃O⁺ + 2 H₂O", "free_energy_at_25_C_kJ_per_mol": {"ωB97M-V": 21.2, "PBE0-D3(BJ)": 18.9, "r²SCAN-D4": 19.0, "LC-ωPBE-D3(BJ)": 22.1, "ωB97M-V in C-PCM": 23.1}, "energy_without_thermal_terms_by_ωB97M-V_kJ_per_mol": -42.4, "centre": "Si3", "centre's_charge": 1.94, "centre's_neighbours": [{"atoms": "Si3–O8", "group": "OH, which leaves", "length_ang": 1.633, "bond_order": 0.75, "charge": -0.9, "hydrogen_bonds_accepted": 1}, {"atoms": "Si3–O2", "group": "O(Si)", "length_ang": 1.615, "bond_order": 0.74, "charge": -1.01, "hydrogen_bonds_accepted": 0, "angle_from_the_leaving_atom": 109}, {"atoms": "Si3–O4", "group": "O(Si)", "length_ang": 1.641, "bond_order": 0.69, "charge": -1.01, "hydrogen_bonds_accepted": 1, "angle_from_the_leaving_atom": 110}, {"atoms": "Si3–O6", "group": "O(Si)", "length_ang": 1.607, "bond_order": 0.76, "charge": -1.01, "hydrogen_bonds_accepted": 0, "angle_from_the_leaving_atom": 111}]}, {"point": "saddle 1", "what": "Between the two ends of its descents, Si3–Cl9 forms, Si3–O8 breaks, H24 moves from O12 to O8 and H28 moves from O11 to O12.", "unstable_mode_per_cm": "148i", "that_mode_mostly_changes": ["Si3–O8"], "free_energy_at_25_C_kJ_per_mol": {"ωB97M-V": 77.1, "PBE0-D3(BJ)": 88.1, "r²SCAN-D4": 88.9, "LC-ωPBE-D3(BJ)": 79.4, "ωB97M-V in C-PCM": 76.3}, "energy_without_thermal_terms_by_ωB97M-V_kJ_per_mol": 22.4, "centre": "Si3", "centre's_charge": 1.77, "centre's_neighbours": [{"atoms": "Si3–O8", "group": "OH₂, which leaves", "length_ang": 2.355, "bond_order": 0.18, "charge": -0.74, "hydrogen_bonds_accepted": 0}, {"atoms": "Si3–O2", "group": "O(Si)", "length_ang": 1.61, "bond_order": 0.75, "charge": -1.0, "hydrogen_bonds_accepted": 0, "angle_from_the_leaving_atom": 81}, {"atoms": "Si3–O4", "group": "O(Si)", "length_ang": 1.612, "bond_order": 0.74, "charge": -1.0, "hydrogen_bonds_accepted": 0, "angle_from_the_leaving_atom": 82}, {"atoms": "Si3–O6", "group": "O(Si)", "length_ang": 1.615, "bond_order": 0.74, "charge": -1.01, "hydrogen_bonds_accepted": 0, "angle_from_the_leaving_atom": 81}, {"atoms": "Si3–Cl9", "group": "Cl", "length_ang": 2.179, "bond_order": 0.68, "charge": -0.43, "hydrogen_bonds_accepted": 1, "angle_from_the_leaving_atom": 179}]}, {"point": "the products' complex", "molecules": "Si₄H₉O₃Cl + 4 H₂O", "free_energy_at_25_C_kJ_per_mol": {"ωB97M-V": 55.5, "PBE0-D3(BJ)": 60.6, "r²SCAN-D4": 64.8, "LC-ωPBE-D3(BJ)": 54.2, "ωB97M-V in C-PCM": 58.4}, "energy_without_thermal_terms_by_ωB97M-V_kJ_per_mol": 0.4, "centre": "Si3", "centre's_charge": 1.78, "centre's_neighbours": [{"atoms": "Si3–O8", "group": "OH₂, which leaves", "length_ang": 3.283, "bond_order": 0, "charge": -0.75, "hydrogen_bonds_accepted": 1}, {"atoms": "Si3–O2", "group": "O(Si)", "length_ang": 1.608, "bond_order": 0.75, "charge": -1.01, "hydrogen_bonds_accepted": 0}, {"atoms": "Si3–O4", "group": "O(Si)", "length_ang": 1.607, "bond_order": 0.75, "charge": -1.01, "hydrogen_bonds_accepted": 0}, {"atoms": "Si3–O6", "group": "O(Si)", "length_ang": 1.609, "bond_order": 0.74, "charge": -1.01, "hydrogen_bonds_accepted": 0}, {"atoms": "Si3–Cl9", "group": "Cl", "length_ang": 2.074, "bond_order": 0.84, "charge": -0.37, "hydrogen_bonds_accepted": 0}]}], "barrier": {"at_25_C_kJ_per_mol": {"ωB97M-V": 77.1, "PBE0-D3(BJ)": 88.1, "r²SCAN-D4": 88.9, "LC-ωPBE-D3(BJ)": 79.4, "ωB97M-V in C-PCM": 76.3}, "range_over_the_methods_kJ_per_mol": 12.6, "that_range_as_percent_of_ωB97M-V's_barrier": 16, "by_ωB97M-V_it_runs": "from the separate reactants to saddle 1", "its_parts_by_ωB97M-V_kJ_per_mol": {"energy_in_a_vacuum": -61.8, "the_continuum": 84.3, "zero_point_energy": 4.8, "thermal_enthalpy": 6.1, "minus_T_times_entropy": 43.8}, "the_same_rise_by_the_structures'_B3LYP-D4_kJ_per_mol": 86.6}, "rates": [{"celsius": 25, "barrier_by_ωB97M-V_kJ_per_mol": 77.1, "log10_of_the_rate_per_second_with_1_mol_per_L_of_etchant_with_its_parts_together": {"ωB97M-V": -0.7, "PBE0-D3(BJ)": -2.6, "r²SCAN-D4": -2.8, "LC-ωPBE-D3(BJ)": -1.1, "ωB97M-V in C-PCM": -0.6}}, {"celsius": 80, "barrier_by_ωB97M-V_kJ_per_mol": 85.5, "log10_of_the_rate_per_second_with_1_mol_per_L_of_etchant_with_its_parts_together": {"ωB97M-V": 0.2, "PBE0-D3(BJ)": -1.4, "r²SCAN-D4": -1.5, "LC-ωPBE-D3(BJ)": -0.1, "ωB97M-V in C-PCM": 0.3}}], "another_path": {"mechanism": "associative: the centre takes a new group, and the bond breaks afterwards", "points": ["the reactants' complex", {"point": "saddle 2", "what": "Between the two ends of its descents, Si3–Cl9 forms and H25 moves from O10 to O8.", "unstable_mode_per_cm": "116i", "that_mode_mostly_changes": ["Si3–Cl9", "O10–H25", "O8–H25"], "free_energy_at_25_C_kJ_per_mol": {"ωB97M-V": 74.3, "PBE0-D3(BJ)": 81.4, "r²SCAN-D4": 81.2, "LC-ωPBE-D3(BJ)": 77.5, "ωB97M-V in C-PCM": 75.4}, "energy_without_thermal_terms_by_ωB97M-V_kJ_per_mol": 11.7, "centre": "Si3", "centre's_charge": 1.86, "centre's_neighbours": [{"atoms": "Si3–O8", "group": "OH₂, which leaves", "length_ang": 1.777, "bond_order": 0.49, "charge": -0.72, "hydrogen_bonds_accepted": 0}, {"atoms": "Si3–O2", "group": "O(Si)", "length_ang": 1.612, "bond_order": 0.75, "charge": -1.0, "hydrogen_bonds_accepted": 0, "angle_from_the_leaving_atom": 93}, {"atoms": "Si3–O4", "group": "O(Si)", "length_ang": 1.632, "bond_order": 0.72, "charge": -1.0, "hydrogen_bonds_accepted": 1, "angle_from_the_leaving_atom": 97}, {"atoms": "Si3–O6", "group": "O(Si)", "length_ang": 1.612, "bond_order": 0.76, "charge": -1.0, "hydrogen_bonds_accepted": 0, "angle_from_the_leaving_atom": 94}, {"atoms": "Si3–Cl9", "group": "Cl", "length_ang": 2.659, "bond_order": 0.29, "charge": -0.65, "hydrogen_bonds_accepted": 0, "angle_from_the_leaving_atom": 178}], "other_changing_bonds": [{"atoms": "O8–H25", "length_ang": 1.1, "bond_order": 0.53}, {"atoms": "O10–H25", "length_ang": 1.348, "bond_order": 0.3}]}, {"point": "intermediate 1", "what": "an adduct", "molecules": "Si₄H₁₁O₄Cl + 3 H₂O", "free_energy_at_25_C_kJ_per_mol": {"ωB97M-V": 72.9, "PBE0-D3(BJ)": 79.8, "r²SCAN-D4": 80.7, "LC-ωPBE-D3(BJ)": 74.2, "ωB97M-V in C-PCM": 73.2}, "energy_without_thermal_terms_by_ωB97M-V_kJ_per_mol": 9.4, "centre": "Si3", "centre's_charge": 1.81, "centre's_neighbours": [{"atoms": "Si3–O8", "group": "OH₂, which leaves", "length_ang": 1.833, "bond_order": 0.44, "charge": -0.7, "hydrogen_bonds_accepted": 0}, {"atoms": "Si3–O2", "group": "O(Si)", "length_ang": 1.624, "bond_order": 0.74, "charge": -1.0, "hydrogen_bonds_accepted": 0, "angle_from_the_leaving_atom": 90}, {"atoms": "Si3–O4", "group": "O(Si)", "length_ang": 1.621, "bond_order": 0.74, "charge": -1.0, "hydrogen_bonds_accepted": 0, "angle_from_the_leaving_atom": 89}, {"atoms": "Si3–O6", "group": "O(Si)", "length_ang": 1.644, "bond_order": 0.69, "charge": -1.0, "hydrogen_bonds_accepted": 1, "angle_from_the_leaving_atom": 94}, {"atoms": "Si3–Cl9", "group": "Cl", "length_ang": 2.437, "bond_order": 0.44, "charge": -0.57, "hydrogen_bonds_accepted": 0, "angle_from_the_leaving_atom": 178}]}, {"point": "saddle 3", "what": "Between the two ends of its descents, Si3–O8 breaks.", "unstable_mode_per_cm": "134i", "that_mode_mostly_changes": ["Si3–O8"], "free_energy_at_25_C_kJ_per_mol": {"ωB97M-V": 79.6, "PBE0-D3(BJ)": 87.6, "r²SCAN-D4": 89.8, "LC-ωPBE-D3(BJ)": 81.8, "ωB97M-V in C-PCM": 80.5}, "energy_without_thermal_terms_by_ωB97M-V_kJ_per_mol": 20.5, "centre": "Si3", "centre's_charge": 1.77, "centre's_neighbours": [{"atoms": "Si3–O8", "group": "OH₂, which leaves", "length_ang": 2.325, "bond_order": 0.18, "charge": -0.71, "hydrogen_bonds_accepted": 1}, {"atoms": "Si3–O2", "group": "O(Si)", "length_ang": 1.614, "bond_order": 0.75, "charge": -1.0, "hydrogen_bonds_accepted": 0, "angle_from_the_leaving_atom": 82}, {"atoms": "Si3–O4", "group": "O(Si)", "length_ang": 1.616, "bond_order": 0.74, "charge": -1.01, "hydrogen_bonds_accepted": 0, "angle_from_the_leaving_atom": 80}, {"atoms": "Si3–O6", "group": "O(Si)", "length_ang": 1.616, "bond_order": 0.74, "charge": -1.01, "hydrogen_bonds_accepted": 0, "angle_from_the_leaving_atom": 79}, {"atoms": "Si3–Cl9", "group": "Cl", "length_ang": 2.175, "bond_order": 0.69, "charge": -0.44, "hydrogen_bonds_accepted": 0, "angle_from_the_leaving_atom": 178}]}, "the products' complex"], "barrier_at_25_C_kJ_per_mol": {"ωB97M-V": 79.6, "PBE0-D3(BJ)": 87.6, "r²SCAN-D4": 89.8, "LC-ωPBE-D3(BJ)": 81.8, "ωB97M-V in C-PCM": 80.5}}, "net_reaction": {"about": "That bond's reaction with the neutral reagent, between separate molecules in the continuum with no explicit water, each at 1 mol/L but for water, which is pure. Against eight measured equilibria, ωB97M-V's net reactions are 28 kJ/mol (109%) too favourable for the four in which HF replaces a borate's OH, and 6 (47%) off on average for the rest.", "smiles": "Cl + O[Si](O[SiH3])(O[SiH3])O[SiH3] >> O + [SiH3]O[Si](Cl)(O[SiH3])O[SiH3]", "free_energy_at_25_C_kJ_per_mol": {"ωB97M-V": 9.4, "PBE0-D3(BJ)": 4.8, "r²SCAN-D4": 9.9, "LC-ωPBE-D3(BJ)": 7.4, "CCSD(T)": 8.7, "ωB97M-V in C-PCM": 14.8}, "energy_without_thermal_terms_by_ωB97M-V_kJ_per_mol": -0.1}, "starts_in_the_search": 8914, "series": ["Si–OH, with OH or OSiH₃ on the centre, in which what changes is the number of OSiH₃ groups on the centre", "Si(OSiH₃)₃–OH with each etchant"], "structures_ang": {"the separate cluster": ["O -2.136 1.673 -0.412", "Si -0.853 0.694 -0.181", "O -0.679 -0.334 -1.424", "Si -0.400 -1.881 -1.924", "O -1.164 -0.119 1.180", "Si -0.639 -0.753 2.608", "O 0.509 1.562 -0.025", "Si 2.131 1.660 -0.311", "H -2.162 2.243 -1.194", "H -0.120 -2.741 -0.749", "H 0.766 -1.879 -2.837", "H -1.598 -2.378 -2.639", "H -0.802 -2.225 2.562", "H 0.788 -0.408 2.813", "H -1.459 -0.191 3.706", "H 2.403 2.894 -1.083", "H 2.575 0.473 -1.080", "H 2.839 1.712 0.989"], "the reactants' complex": ["Si 0.740 3.833 -1.177", "O 0.863 2.248 -0.740", "Si 0.285 0.927 -0.013", "O 1.156 -0.341 -0.587", "Si 2.134 -0.635 -1.905", "O 0.469 1.010 1.581", "Si 0.396 0.592 3.171", "O -1.286 0.738 -0.415", "Cl -2.994 -0.430 1.807", "O 0.631 -2.727 0.851", "O -1.843 -2.692 0.238", "O -1.741 -1.494 -2.018", "H 1.739 4.087 -2.239", "H -0.625 4.107 -1.685", "H 1.020 4.691 -0.002", "H 2.349 -2.097 -1.954", "H 3.424 0.072 -1.732", "H 1.462 -0.165 -3.137", "H -0.718 1.312 3.825", "H 1.679 0.996 3.796", "H 0.224 -0.872 3.308", "H -1.902 0.422 0.304", "H 0.935 -1.893 0.434", "H -0.851 -2.748 0.526", "H 0.771 -2.604 1.804", "H -2.272 -1.983 0.825", "H -1.841 -2.289 -0.713", "H -1.630 -0.591 -1.641", "H -2.575 -1.473 -2.513"], "saddle 1": ["Si -1.194 1.318 2.175", "O -0.275 1.109 0.821", "Si -0.237 0.700 -0.736", "O 0.316 -0.765 -1.118", "Si 1.584 -1.660 -1.677", "O -1.339 1.352 -1.720", "Si -1.589 2.459 -2.921", "O -2.119 -0.554 -0.077", "Cl 1.505 1.879 -1.304", "O 2.867 0.557 1.502", "O 1.515 -1.821 1.965", "O -0.984 -2.628 1.203", "H -2.476 1.975 1.831", "H -0.416 2.190 3.084", "H -1.445 0.018 2.835", "H 2.839 -1.270 -0.999", "H 1.275 -3.080 -1.397", "H 1.722 -1.454 -3.138", "H -0.725 2.151 -4.084", "H -3.014 2.358 -3.307", "H -1.295 3.822 -2.420", "H -2.601 -0.870 -0.856", "H 2.562 1.035 0.712", "H -1.774 -1.369 0.377", "H 2.679 1.163 2.236", "H 2.172 -2.500 1.752", "H 1.959 -0.964 1.760", "H -0.085 -2.306 1.465", "H -1.427 -2.842 2.037"], "the products' complex": ["Si -1.430 -2.859 -1.434", "O -0.955 -2.336 0.062", "Si 0.250 -1.795 0.980", "O 1.662 -1.833 0.213", "Si 2.805 -1.106 -0.735", "O -0.099 -0.338 1.566", "Si 0.127 0.854 2.688", "O 0.002 0.239 -1.586", "Cl 0.419 -3.091 2.590", "O -1.476 3.372 0.139", "O -2.435 0.875 -0.492", "O 1.024 2.618 -0.703", "H -2.076 -4.181 -1.261", "H -2.403 -1.898 -1.995", "H -0.254 -2.986 -2.323", "H 4.093 -1.773 -0.431", "H 2.901 0.332 -0.405", "H 2.479 -1.298 -2.165", "H -1.105 1.670 2.737", "H 0.387 0.239 4.011", "H 1.281 1.689 2.283", "H -0.060 0.171 -2.550", "H -1.480 3.569 1.088", "H -2.453 0.334 0.313", "H -0.531 3.176 -0.083", "H -2.170 1.778 -0.187", "H -0.919 0.419 -1.274", "H 0.749 1.730 -1.045", "H 1.666 2.428 -0.002"], "saddle 2": ["Si 0.122 -3.532 -0.528", "O 0.114 -2.058 0.218", "Si 0.727 -0.567 0.269", "O 0.117 0.543 -0.760", "Si -0.261 0.689 -2.376", "O 2.131 -0.230 0.985", "Si 3.771 -0.121 0.800", "O -0.254 -0.103 1.676", "Cl 2.207 -1.347 -1.797", "O -2.684 -0.215 1.421", "O -0.622 2.983 0.575", "O -3.241 2.198 0.494", "H -0.886 -4.339 0.202", "H 1.441 -4.188 -0.406", "H -0.289 -3.423 -1.944", "H -0.724 -0.599 -2.931", "H 0.874 1.239 -3.144", "H -1.378 1.665 -2.408", "H 4.380 -1.453 0.603", "H 4.131 0.798 -0.300", "H 4.264 0.447 2.079", "H -0.014 0.717 2.141", "H -2.973 0.683 1.073", "H -0.252 2.210 0.105", "H -1.349 -0.157 1.597", "H -0.356 3.750 0.046", "H -2.326 2.578 0.477", "H -3.145 -0.347 2.265", "H -3.524 2.179 -0.433"], "intermediate 1": ["Si 0.957 3.749 1.104", "O 0.363 2.514 0.181", "Si 0.119 0.910 0.117", "O -1.172 0.160 0.747", "Si -1.787 -0.554 2.104", "O 1.290 -0.022 -0.563", "Si 2.952 0.011 -0.623", "O -0.798 1.107 -1.457", "Cl 1.266 0.687 2.255", "O 0.596 -2.794 -0.070", "O -2.113 -0.801 -2.420", "O -2.042 -2.880 -0.745", "H 0.689 4.987 0.332", "H 0.254 3.827 2.403", "H 2.415 3.615 1.309", "H -3.160 -0.983 1.748", "H -0.990 -1.736 2.496", "H -1.859 0.414 3.220", "H 3.331 -0.362 -2.005", "H 3.513 -0.977 0.324", "H 3.445 1.371 -0.314", "H -1.322 0.292 -1.863", "H -0.335 1.565 -2.178", "H 0.815 -1.862 -0.261", "H 0.721 -2.881 0.888", "H -1.735 -1.095 -3.263", "H -2.096 -1.604 -1.822", "H -2.228 -3.731 -1.169", "H -1.090 -2.925 -0.473"], "saddle 3": ["Si -1.546 -3.522 -0.896", "O -0.760 -2.071 -0.805", "Si 0.311 -1.221 0.053", "O 1.769 -1.012 -0.610", "Si 3.388 -1.005 -0.282", "O -0.266 -0.058 1.015", "Si -0.413 0.415 2.591", "O -0.197 0.420 -1.515", "Cl 0.826 -2.695 1.567", "O -1.195 3.650 0.190", "O -2.554 1.546 -0.923", "O 1.243 2.571 -0.542", "H -0.569 -4.619 -1.088", "H -2.329 -3.754 0.339", "H -2.452 -3.443 -2.063", "H 4.046 -0.220 -1.350", "H 3.909 -2.391 -0.282", "H 3.632 -0.374 1.036", "H -1.005 1.771 2.583", "H -1.301 -0.517 3.321", "H 0.921 0.451 3.235", "H -0.122 0.129 -2.436", "H -1.276 3.606 1.155", "H -2.154 2.356 -0.515", "H -0.280 3.325 -0.002", "H -3.096 1.871 -1.657", "H -1.121 0.777 -1.401", "H 0.833 1.764 -0.931", "H 1.757 2.251 0.214"]}, "run_times": ["search by a learned potential (OrbMol-v2) plus a model of solvation (29 atoms): 928 s on 32 vCPUs (AMD EPYC).", "convergence of saddles, with the descents to their ends, by B3LYP-D4 in C-PCM water, in PySCF, 3 runs (29 atoms): 810 to 1,203 s each on 16 vCPUs (AMD EPYC, Intel Xeon).", "relaxation of the lowest candidates by B3LYP-D4 in C-PCM water, in PySCF, 3 runs (29 atoms): 518 to 726 s each on 16 vCPUs (AMD EPYC).", "vibrations by B3LYP-D4 in C-PCM water, in PySCF, 6 runs (29 atoms): 649 to 1,090 s each on 32 vCPUs (AMD EPYC, Intel Xeon).", "search by a learned potential (OrbMol-v2) plus a model of solvation, 3 runs (11 to 18 atoms): 124 to 243 s each on 16 vCPUs (AMD EPYC).", "relaxation of the lowest candidates by B3LYP-D4 in C-PCM water, in PySCF, 2 runs (17 to 18 atoms): 188 to 395 s each on 8 vCPUs (AMD EPYC).", "vibrations by B3LYP-D4 in C-PCM water, in PySCF, 2 runs (17 to 18 atoms): 233 to 315 s each on 16 vCPUs (AMD EPYC).", "relaxation of the lowest candidates by B3LYP-D4 in C-PCM water, in PySCF, 3 runs (2 to 11 atoms): 16 to 324 s each on 4 vCPUs (AMD EPYC).", "vibrations by B3LYP-D4 in C-PCM water, in PySCF, 3 runs (2 to 11 atoms): 7 to 170 s each on 4 vCPUs (AMD EPYC).", "search by a learned potential (OrbMol-v2) plus a model of solvation, 2 runs (2 to 3 atoms): 9 to 10 s each on 4 vCPUs (AMD EPYC).", "def2-TZVPD single points in PySCF, in four functionals in SMD water, and in ωB97M-V also in C-PCM and a vacuum, 6 runs (29 atoms): 646 to 921 s each on 8 vCPUs (AMD EPYC, Intel Xeon).", "def2-TZVPD single points in PySCF, in four functionals in SMD water, and in ωB97M-V also in C-PCM and a vacuum, 5 runs (2 to 18 atoms): 9 to 286 s each on 4 vCPUs (AMD EPYC)."]}